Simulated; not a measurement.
{"formula": "Hf2WIn", "space_group": "P4/mmm", "property": "relaxed structure and formation energy", "method": {"name": "r²SCAN", "program": "dft", "known_error": "On alloys and other crystals with few anions or none in our tests, it missed measured formation enthalpies by 0.05 eV per atom and volumes by 1.5% on average. Its competing phases and elements may have used any of our builds. Put on one zero, their energies agreed within 0.13 meV per atom in nine of ten, but about one magnetic run in fifty ended in another state."}, "notes": ["A learned potential took the relaxation's first steps, and DFT finished it. No distortion of lower symmetry was looked for, except any that an order of spins or orbitals brings, so the crystal may be unstable against one.", "The values with spin–orbit coupling rest on a further run, with no atom moved. All the others leave it out.", "The hull is built from a list of measured and predicted phases of these elements, in the same method. Most of those were relaxed by a learned potential and then loosely by DFT, which in a few left the potential's cell as it was.", "In our tests the cohesive energies of 22 transition metals missed by 0.4 eV per atom on average, and a compound carries its elements' errors in proportion.", "The states at the Fermi level are averaged over about 0.1 eV.", "The formation energy is relative to hcp Hf, bcc W and tetragonal In.", "Our list of phases has no other structure of this formula, so none was compared."], "structure": {"cell": {"a": 3.449, "c": 6.712}, "sites": [["Hf", "2g", 0, 0, 0.2259], ["W", "1c", 0.5, 0.5, 0], ["In", "1d", 0.5, 0.5, 0.5]], "relaxed_in": "r²SCAN", "before_relaxation": {"source": "a calculated one from the Alexandria database", "space_group": "P4/mmm", "cell": {"a": 3.448, "c": 6.804}, "sites": [["Hf", "2g", 0, 0, 0.2246], ["W", "1c", 0.5, 0.5, 0], ["In", "1d", 0.5, 0.5, 0.5]]}}, "values": {"formation_energy_eV_per_atom": -0.177, "energy_above_hull_meV_per_atom": 32, "cohesive_energy_eV_per_atom": 5.95, "band_gap_eV": 0.0, "states_at_fermi_level_per_eV_per_atom": 0.46, "unenhanced_sommerfeld_coefficient_mJ_per_K2_per_mol_of_atoms": 1.09, "density_g_per_cm3": 13.63, "volume_Å3_per_atom": 19.96, "magnetic_order": "none", "formation_energy_with_spin_orbit_eV_per_atom": -0.172, "band_gap_with_spin_orbit_eV": 0.0, "states_at_fermi_level_with_spin_orbit_per_eV_per_atom": 0.48, "dimensions_of_bonding": 3, "is_polar": false, "nearest_neighbours_Å": {"Hf–W": 2.87, "Hf–In": 3.05}, "neighbours": {"Hf": "4 W at 2.87 Å, 6 Hf (1 at 3.03, 4 at 3.45 and 1 at 3.68 Å) and 4 In at 3.05 Å", "W": "8 Hf at 2.87 Å, 2 In at 3.36 Å and 4 W at 3.45 Å", "In": "8 Hf at 3.05 Å, 2 W at 3.36 Å and 4 In at 3.45 Å"}, "lowest_mixture_of_other_formulas": [{"formula": "Hf5In3", "space_group": "P4/mmm", "share_of_atoms": 0.5, "formation_energy_eV_per_atom": -0.231, "structure_is_from": "Alexandria"}, {"formula": "HfW2", "space_group": "Fd-3m", "share_of_atoms": 0.375, "formation_energy_eV_per_atom": -0.166, "structure_is_from": "the Materials Project"}, {"formula": "HfIn", "space_group": "P4/mmm", "share_of_atoms": 0.125, "formation_energy_eV_per_atom": -0.257, "structure_is_by_analogy": true}], "energy_above_that_mixture_meV_per_atom": 32}, "notes_on_the_results": {"notes": ["No lower state came from starting with parallel or opposed spins."]}, "run_times": {"relaxation_and_ground_state": ["The learned potential PET-MAD, first guess at the structure, which DFT may not use (4 atoms): 13 s on 4 vCPUs (AMD EPYC).", "r²SCAN single point, 12 runs: from 6 s (4 atoms, 400 k-points, light settings) to 20 s (8 atoms, 250 k-points, spin-polarised, light settings) on 4 vCPUs (AMD EPYC), summing to 2.0 min.", "r²SCAN relaxation (4 atoms, 486 k-points, 5 steps): 14 s on 4 vCPUs (AMD EPYC).", "r²SCAN relaxation (4 atoms, 2,700 k-points, 5 steps): 13 s on 16 vCPUs (AMD EPYC).", "r²SCAN single point with band energies (4 atoms, 512 k-points, bands at 256 k-points): 12 s on 4 vCPUs (AMD EPYC).", "r²SCAN single point with density of states (4 atoms, 1,728 k-points): 19 s on 4 vCPUs (AMD EPYC).", "r²SCAN+SOC single point with density of states (4 atoms, 1,728 k-points): 21 s on 16 vCPUs (AMD EPYC).", "Together these used 21 vCPU-minutes."]}}